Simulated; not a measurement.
{"formula": "MgCoRuP2", "space_group": "I-4m2", "property": "relaxed structure and formation energy", "method": {"name": "r²SCAN", "program": "dft", "known_error": "On compounds other than oxides and halides in our tests, it missed measured formation enthalpies by 0.06 eV per atom and volumes by 1.6% on average. Its competing phases and elements may have used any of our builds. Put on one zero, their energies agreed within 0.13 meV per atom in nine of ten, but about one magnetic run in fifty ended in another state."}, "notes": ["A learned potential took the relaxation's first steps, and DFT finished it. No distortion of lower symmetry was looked for, except any that an order of spins or orbitals brings, so the crystal may be unstable against one.", "The hull is built from a list of measured and predicted phases of these elements, in the same method. Most of those were relaxed by a learned potential and then loosely by DFT, which in a few left the potential's cell as it was.", "In our tests the cohesive energies of 22 transition metals missed by 0.4 eV per atom on average, and a compound carries its elements' errors in proportion.", "The states at the Fermi level are averaged over about 0.1 eV.", "Our list of phases has no other structure of this formula, so none was compared.", "r²SCAN puts the magnetic metals Cr, Fe and Co too low in energy beside many of their compounds, so one that has been made can seem unstable, most of all where that element is among its competing phases. In our tests, the formation energies of CoSb, Co₂P, Zr₂Co, HfCo₂, FeGe, FeSi and Cr₃Si lay about 0.1 to 0.2 eV per atom above measured ones, but those of Pt's alloys with Cr or Fe (CrPt₃, FePt, FePt₃ and Fe₃Pt) lay about as far below."], "structure": {"cell": {"a": 3.863, "c": 9.194}, "sites": [["Mg", "2a", 0, 0, 0], ["Co", "2c", 0, 0.5, 0.25], ["Ru", "2d", 0, 0.5, 0.75], ["P", "4e", 0, 0, 0.3791]], "relaxed_in": "r²SCAN", "before_relaxation": {"source": "a calculated one from the Alexandria database", "space_group": "I-4m2", "cell": {"a": 3.905, "c": 9.205}, "sites": [["Mg", "2a", 0, 0, 0], ["Co", "2c", 0, 0.5, 0.25], ["Ru", "2d", 0, 0.5, 0.75], ["P", "4e", 0, 0, 0.3791]]}}, "values": {"formation_energy_eV_per_atom": -0.609, "energy_above_hull_meV_per_atom": 57, "cohesive_energy_eV_per_atom": 4.51, "band_gap_eV": 0.0, "states_at_fermi_level_per_eV_per_atom": 0.3, "unenhanced_sommerfeld_coefficient_mJ_per_K2_per_mol_of_atoms": 0.7, "density_g_per_cm3": 5.96, "volume_Å3_per_atom": 13.72, "magnetic_order": "none", "dimensions_of_bonding": 3, "is_polar": false, "nearest_neighbours_Å": {"P–P": 2.22, "Co–P": 2.27, "Ru–P": 2.27, "Mg–P": 2.95}, "neighbours": {"Mg": "8 P at 2.95 Å [2 more P at 3.49 Å]", "Co": "4 P at 2.27 Å and 4 Ru at 2.73 Å [CoP₄ tetrahedron, angles 106 to 117°]", "Ru": "4 P at 2.27 Å and 4 Co at 2.73 Å [RuP₄ tetrahedron, angles 106 to 117°]", "P": "1 P at 2.22 Å, 2 Co at 2.27 Å, 2 Ru at 2.27 Å and 4 Mg at 2.95 Å"}, "shortest_distances_of_other_pairs_Å": {"Mg–Co": 3.0, "Mg–Ru": 3.0, "Mg–Mg": 3.86, "Co–Co": 3.86, "Ru–Ru": 3.86}, "lowest_mixture_of_other_formulas": [{"formula": "MgRu2P2", "space_group": "I4/mmm", "share_of_atoms": 0.458, "formation_energy_eV_per_atom": -0.723, "structure_is_by_analogy": true}, {"formula": "MgCo6P4", "space_group": "P-6m2", "share_of_atoms": 0.367, "formation_energy_eV_per_atom": -0.538, "structure_is_from": "the Materials Project"}, {"formula": "Mg3P2", "space_group": "Ia-3", "share_of_atoms": 0.125, "formation_energy_eV_per_atom": -0.824, "structure_is_from": "the Materials Project"}, {"formula": "RuP2", "space_group": "Pnnm", "share_of_atoms": 0.05, "formation_energy_eV_per_atom": -0.69, "structure_is_from": "the Materials Project"}], "energy_above_that_mixture_meV_per_atom": 57}, "notes_on_the_results": {"notes": ["Through its 8 P, Mg shares faces with 4 Mg, edges with 4 Mg, 4 Co and 4 Ru, and corners with 8 Co and 8 Ru. Through its 4 P, Co shares edges with 4 Mg and 4 Ru, and corners with 8 Mg and 4 Co (Co–P–Co 117°). Through its 4 P, Ru shares edges with 4 Mg and 4 Co, and corners with 8 Mg and 4 Ru (Ru–P–Ru 117°).", "The formation energy is relative to hcp Mg, ferromagnetic fcc Co (lower in r²SCAN than its usual form), hcp Ru and black P (measured enthalpies usually start from red P or else from white P, which lies higher).", "No lower state came from starting with parallel or opposed spins."]}, "run_times": {"relaxation_and_ground_state": ["The learned potential PET-OMat, first guess at the structure, which DFT may not use (5 atoms): 9 s on 4 vCPUs (Intel Xeon).", "r²SCAN single point, 8 runs: from 6 s (5 atoms, 512 k-points, light settings) to 24 s (10 atoms, 256 k-points, spin-polarised, light settings) on 4 vCPUs (AMD EPYC), summing to 93 s.", "r²SCAN single point (10 atoms, 256 k-points, spin-polarised, light settings): 16 s on 16 vCPUs (AMD EPYC).", "r²SCAN relaxation (5 atoms, 512 k-points, 6 steps): 14 s on 4 vCPUs (AMD EPYC).", "r²SCAN single point with band energies (5 atoms, 600 k-points, bands at 284 k-points): 14 s on 4 vCPUs (AMD EPYC).", "Together these used 13 vCPU-minutes."]}}